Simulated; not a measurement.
{"formula": "La7AgMn8O24", "space_group": "Pm-3m", "property": "lattice thermal conductivity", "of": {"temperature_K": 300}, "method": {"name": "harmonic phonons by finite displacements in r²SCAN+U", "program": "Our DFT code for the forces and phonopy 4.13 for the interpolation, with our own scripts for the force constants and sums", "known_error": "In our tests of r²SCAN, 11 of 136 crystals with a measured structure had an imaginary mode, and in 7 crystals whose lowest mode was at 20i to 73i cm⁻¹, VASP's lay within 9 cm⁻¹ of it."}, "notes": ["The electrons are smeared by 0.15 eV, which weakens any anomaly that comes from the Fermi surface.", "r²SCAN can invent an imaginary mode in a magnetic metal: in our test it gave a stable ferromagnet (hcp Co) a large one, in two programs.", "The k-points can move a metal's low modes far: in our tests a denser mesh raised one by half in one metal, and made a large imaginary one real in another.", "The remaining notes are on the crystal's structure and ground state.", "The search of magnetic orders also led to another form, with space group P4/mmm and 11.72 Å³ per atom, which is 3 meV per atom lower.", "r²SCAN+U can choose the wrong magnetic order, or give one to a crystal that really has none."], "caution": "Some of these results are doubtful; see the notes after them.", "structure": {"cell": {"a": 7.76}, "sites": [["Ag", "1a", 0, 0, 0], ["La", "1b", 0.5, 0.5, 0.5], ["La", "3c", 0, 0.5, 0.5], ["La", "3d", 0.5, 0, 0], ["Mn", "8g", 0.2487, 0.2487, 0.2487], ["O", "12i", 0, 0.2598, 0.2598], ["O", "12j", 0.5, 0.2519, 0.2519]], "relaxed_in": "r²SCAN+U (U = 1.7 eV on Mn)", "starting_structure": "a calculated one from the Open Quantum Materials Database"}, "values": {"conductivity_W_per_m_K": null}, "ground_state": {"method": "r²SCAN+U", "program": "our DFT code", "energy_above_hull_meV_per_atom": 27, "magnetic_order": "ferromagnetic"}, "notes_on_the_results": {"notes": ["No conductivity was calculated, since the Boltzmann equation needs every phonon to be real.", "The imaginary modes weren't calculated again with more k-points, although too few can make one where the bands are steep.", "There are imaginary modes at 3 of the 4 wavevectors that were calculated. The lowest calculated mode is 164i cm⁻¹ at Γ. It has 99% of its kinetic energy on O. O moves furthest. So the crystal, as calculated, would distort at 0 K, unless zero-point motion prevents it. Heat can make such a structure stable, which harmonic phonons can't show.", "The remaining notes are on the crystal's structure and ground state.", "The Mn ions lie on a symmetry axis and, by a rough count from the net moment, may have their d level partly filled, and no run started from a Jahn–Teller distortion that alternates from ion to ion. So r²SCAN+U could have missed a gap that needs such a distortion, or an order of the orbitals or charges.", "The crystal comes out as a metal with its U, which suits insulators: a U favours moments, and an order of charges or orbitals that would open a gap can be missed."]}, "run_times": {"this_property": ["Our DFT code, r²SCAN+U single point, 36 runs (spin-polarised): from 28 s (40 atoms, 128 k-points) to 12 min (80 atoms, 4×4×4 k-mesh) on 16 vCPUs, summing to 3.7 h.", "phonopy, phonon spectrum and thermal properties from given force constants (40 atoms): 2 s on 4 vCPUs (Intel Xeon).", "phonopy, phonon density of states from given force constants (40 atoms): 2 s on 4 vCPUs (Intel Xeon).", "Together these used 60 vCPU-hours."]}}